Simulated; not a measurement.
{"formula": "Zr6CN", "space_group": "P-31c", "property": "surface energy and work function", "of": {"face": "(1 0 -1 0)", "termination": "Zr4C, with Zr4N2 at 1.62 Å beneath it as cut"}, "method": {"name": "r²SCAN on a slab", "program": "dft", "known_error": "In our r²SCAN tests, work functions were 0.2 eV too low on average and up to 0.7 (37 faces of 16 crystals), and five elements' mean surface energies within 21% of measurement; compounds' are untested."}, "notes": ["The surface stress is rough: in our test on one face of a metal, it went from 0.8 to 1.9 N/m with the mesh and the thickness.", "The cut breaks 39.7 Zr–Zr (3.23 to 3.45 Å) and 6.6 Zr–C (2.30 Å) bonds per nm², for the two new faces together.", "The slab is bare and stoichiometric. A learned potential (PET-OMat) chose its cut and starting positions, from which r²SCAN relaxed it. A reconstruction may have been missed, and no other thickness was tried."], "structure": {"cell": {"a": 5.715, "c": 10.59}, "sites": [["Zr", "12i", 0.0152, 0.3325, 0.1236], ["C", "2c", "1/3", "2/3", 0.25], ["N", "2b", 0, 0, 0]], "relaxed_in": "r²SCAN", "starting_structure": "a calculated one from the Alexandria database", "slab": {"atoms": 48, "thickness_A": 14.8, "surface_cell": {"a": 5.72, "b": 10.59, "gamma": 90.0}}}, "values": {"surface_energy_J_per_m2": 2.07, "work_function_eV": 3.23, "tensile_surface_stress_averaged_over_directions_N_per_m": 2.3, "outer_atoms_move_out_from_slab_middle_A": {"Zr": {"least": -0.16, "greatest": -0.01}, "C": -0.2}}, "ground_state": {"method": "r²SCAN", "program": "dft", "energy_above_hull_meV_per_atom": 67, "magnetic_order": "none"}, "notes_on_the_results": {"notes": ["Another cut of this face gives 1.99 J/m²."]}, "run_times": {"this_property": ["The learned potential PET-OMat, first guess at the structure, which DFT may not use (16 atoms): 7 s on 4 vCPUs (AMD EPYC).", "The learned potential PET-OMat, screening and relaxations of candidate slabs, 3 runs (at most 112 atoms): from 40 s (1 face) to 4.6 min (14 faces) on 16 vCPUs, summing to 6.2 min.", "r²SCAN relaxation in a fixed cell, 6 runs (cell with vacuum): from 15 s (16 atoms, 49 k-points, 5 steps) to 3.6 min (80 atoms, 12 k-points, 9 steps) on 16 vCPUs (AMD EPYC), summing to 11 min.", "r²SCAN single point, 10 runs: from 10 s (16 atoms, 100 k-points, cell with vacuum) to 3.4 min (80 atoms, 30 k-points, cell with vacuum) on 16 vCPUs (AMD EPYC), summing to 16 min.", "Together these used 8.8 vCPU-hours.", "These runs were for 6 cuts of its faces together."]}}